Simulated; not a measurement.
{"formula": "La6Fe13Sn", "space_group": "I4/mcm", "property": "magnetic ground state among collinear orders", "method": {"name": "r²SCAN", "program": "dft", "known_error": "On metals of V to Ni other than oxides and halides in our tests, it told rightly whether a magnet has a net moment or is an antiferromagnet in 82 of 96, made strong magnets' net moments 14% too large on average, and gave moments to 13 of 22 that have no magnetic order. Its competing phases and elements may have used any of our builds. Put on one zero, their energies agreed within 0.13 meV per atom in nine of ten, but about one magnetic run in fifty ended in another state."}, "notes": ["The moments are spins alone, and a site's is that within a sphere whose radius is about 0.4 of its atom's shortest bond.", "A label such as La1 counts that element's sites, in the structure's order.", "The values with spin–orbit coupling rest on a further run, with no atom moved and the spins started along c. All the others leave it out.", "r²SCAN puts the magnetic metals Cr, Fe and Co too low in energy beside many of their compounds, so one that has been made can seem unstable, most of all where that element is among its competing phases.", "Plain r²SCAN's moments in the antiferromagnetic metals that we tested were about right where the measured ones are large, but 1 to 2 μB too high where those are about 2 μB or less. Plain r²SCAN also gives moments, small or large, to many metals that have no magnetic order."], "caution": "Some of these results are doubtful; see the notes after them.", "values": {"magnetic_order": "antiferromagnetic", "kind_of_order_is_decided_in_this_method": false, "net_moment_μB_per_formula_unit": 0.0, "site_moments_μB": {"La1": [0.35, -0.35], "La2": [0.28, -0.28], "Fe1": [2.52, -2.52], "Fe2": [2.79, -2.79], "Fe3": [2.9, -2.9], "Fe4": [2.77, -2.77]}, "with_spin_orbit": {"sizes_of_spin_moments_μB": {"La": 0.3, "Fe": {"from": 2.51, "to": 2.9}}}, "without_it_on_the_same_k_points": {"sizes_of_spin_moments_μB": {"La": 0.31, "Fe": {"from": 2.51, "to": 2.9}}}, "list_of_orders": [{"order": "the ground state's order (spins opposed in none of the Fe1–Fe2 pairs at 2.43 Å, none of the Fe1–Fe4 pairs at 2.47 Å, none of the Fe1–Fe3 pairs at 2.52 Å and all of the Fe3–Fe3 pairs at 8.10 Å)", "energy_meV_per_magnetic_atom": -5.7}, {"order": "parallel spins", "energy_meV_per_magnetic_atom": 0}, {"order": "spins opposed in none of the Fe1–Fe2 pairs at 2.43 Å, none of the Fe1–Fe4 pairs at 2.47 Å, all of the Fe1–Fe3 pairs at 2.52 Å and all of the Fe3–Fe3 pairs at 8.10 Å", "energy_meV_per_magnetic_atom": 212}, {"order": "spins opposed in all of the Fe1–Fe2 pairs at 2.43 Å, none of the Fe1–Fe4 pairs at 2.47 Å, none of the Fe1–Fe3 pairs at 2.52 Å and none of the Fe3–Fe3 pairs at 8.10 Å", "energy_meV_per_magnetic_atom": 238}]}, "structure": {"cell": {"a": 8.138, "c": 24.48}, "sites": [["La", "8f", 0, 0, 0.106], ["La", "16l", 0.1618, 0.6618, 0.1847], ["Fe", "4d", 0, 0.5, 0], ["Fe", "16k", 0.0665, 0.2088, 0], ["Fe", "16l", 0.1105, 0.6105, 0.4113], ["Fe", "16l", 0.1792, 0.6792, 0.0555], ["Sn", "4a", 0, 0, 0.25]], "relaxed_in": "r²SCAN", "starting_structure": "a calculated one from the Materials Project"}, "ground_state": {"method": "r²SCAN", "program": "dft", "energy_above_hull_meV_per_atom": 29}, "notes_on_the_results": {"notes": ["By their coarse meshes of k-points, the list's energies can be several meV off.", "The magnetic order is undecided, since the lowest states are too close to rank with confidence. One of them has a net moment of 32.3 μB per formula unit, and the values are for another. Spins are parallel out to 8.08 Å, and opposed in all of the Fe3–Fe3 pairs at 8.10 Å and in none of the Fe2–Fe3 pairs at 8.11 Å.", "This is the lowest state found from 28 collinear starts. The list's distances and energies, per Fe, are from rougher runs with fewer k-points, on the structure relaxed from parallel spins. With the full k-points, and relaxed only where that promised a gain, this state lies 2.5 meV per Fe below parallel spins. Relaxing this order promised next to no gain, so its structure is the one to which the parallel start relaxed. The list leaves out further states, from +215 up."]}}